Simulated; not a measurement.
{"molecule": "Hf(NMe2)3(SMe)", "what": "How tris(dimethylamido)(methanethiolato)hafnium ionises, takes up an electron and breaks into ions, in the gas", "formula": "C7H21HfN3S", "ligands": {"NMe2": "dimethylamido", "SMe": "methanethiolato"}, "about": "Each species is calculated as one molecule in vacuum, in its lowest form found. Molecules are chosen to fill series, and some have never been made.", "series": ["The ions of M(NMe2)3(SMe), in the gas", "The ions of Hf(SMe)X3, in the gas", "The ions of Hf(NMe2)3X, in the gas", "The ions of Hf(NMe2)₄₋ₙ(SMe)ₙ, in the gas", "Ions by the loss of NMe2 from M(NMe2)3(SMe), in the gas", "Ions by the loss of X from Hf(SMe)X3, in the gas", "Ions by the loss of NMe2 from Hf(NMe2)3X, in the gas", "Ions by the loss of SMe from M(NMe2)3(SMe), in the gas", "Ions by the loss of SMe from Hf(SMe)X3, in the gas", "Ions by the loss of X from Hf(NMe2)3X, in the gas"], "method": {"program": "PySCF 2.15.1, with density fitting. Our own code converges most of its orbitals, by direct minimisation, moves the atoms, and does some of its sums in a faster order.", "structures": "Relaxed in ωB97X-D3(BJ) and def2-TZVP (def2-SVP on C and H past 12 atoms), with core potentials beyond Kr, and with diffuse s and p functions for an anion. Differences of its forces gave the harmonic vibrations. Hirshfeld's charges and spins rest on spherical, spin-restricted Hartree–Fock atoms in their ground configurations, with fractional fillings.", "search": "A neutral's shapes, conformers and spins were searched with the learned potential OrbMol-v2, and then with DFT. Each ion was relaxed in its likely spins, first in def2-SVP, from the neutral's structure, from forms that the potential proposed and, with up to 8 atoms, from stretched and bent ones. NMe2⁺ and SMe⁺ also started with a hydrogen moved on to the radical's N, O or S. An ion is given in the lowest form that any start reached, even if its bonds changed. Other isomers weren't searched for, and may lie lower.", "energies": "Differences of single points on those structures, with all electrons and scalar relativity (X2C), in x2c-TZVPPall with diffuse s, p and d functions (on H, x2c-TZVPall with a diffuse s). Each electronic state is the lowest found in ωB97X-D3(BJ), and the other methods start from it. Open shells are unrestricted, and so is a singlet where that was found to lower it. The main method is ωB97M-V, whose VV10 term is added after convergence, and B2GP-PLYP is a double hybrid. Each species has the spin that is lowest in ωB97M-V, unless all three other functionals put another lower. PBE0, and r²SCAN more so, tend to spread a hole or an extra electron too widely, which makes such ions too stable. An anion counts only if it holds its electron, in ωB97M-V and at its own structure, since the energy of one that doesn't depends on the basis.", "shared_terms": "Every method's value includes the same spin–orbit shift, from two-component X2C with Boettger's screening, in a split-valence basis, with 30% exact and 70% non-collinear Slater exchange, whose spin part is scaled where a transition metal's spin would otherwise change. In tests that scaling itself lowered a state by up to 0.14 eV (2% of an ionisation energy), and which states had it isn't recorded. The shift can also miss much of a degenerate level's lowering, which matters most in small radicals of heavy metals. Adiabatic values and thresholds are for 0 K, with the same unscaled zero-point energies. Vertical ones have none. An affinity is positive where the anion lies below the neutral.", "neutrals_whose_search_was_refined_in_PBE0-D3(BJ)_in_dft": ["Hf(NMe2)3(SMe)", "NMe2", "Hf(NMe2)3", "SMe"]}, "checks_against_measurements": ["On 24 measured vertical ionisation energies of transition metals' compounds (d⁰ and d¹⁰ halides and oxides, metallocenes and two carbonyls), ωB97M-V is off by a mean of 0.22 eV (2.3%), which passes the limit of 5% that was set beforehand, as do its trends. It had no case like this one, so this counts as unchecked.", "On 23 measured adiabatic ionisation energies of transition metals' compounds (small oxides, carbonyls, Cp compounds and three monofluorides), ωB97M-V is off by a mean of 0.22 eV (2.9%), which passes the limit of 5% that was set beforehand, as do its trends. It had no case like this one, so this counts as unchecked.", "On 36 measured adiabatic electron affinities of transition metals' compounds (mostly oxides and carbonyls, with only two halides), ωB97M-V is off by a mean of 0.20 eV (9.8%), which passes the limit of 12% that was set beforehand, as do its trends. It had no case like this one, so this counts as unchecked.", "On 14 measured vertical detachment energies (two thirds of them of metal halides' closed-shell anions), ωB97M-V is off by a mean of 0.13 eV (2.7%), but that is too few to judge. It gave no value for 1 more. Its mean signed error is -2.0%, and its largest is 0.22 eV. Its differences between related molecules are 17% off, and 5 of the 5 that are clearly not zero have the right sign. The other methods' mean errors are PBE0-D3(BJ) 11.1% on 14, r²SCAN-D4 15.0% on 14, B2GP-PLYP-D3(BJ) 5.4% on 14, CCSD(T) 1.2% on 14.", "On 16 measured thresholds of dissociative ionisation (of halomethanes, three hydrides and three carbonyls), ωB97M-V is off by a mean of 0.25 eV (2.1%), which passes the limit of 3% that was set beforehand, as do its trends. It had no case like this one, so this counts as unchecked.", "Vertical affinities and the other thresholds have no check of their own."], "check_of_the_search": "120 of these molecules, of up to 25 atoms, were drawn at random and calculated again from other starts, with twice the search. Of 63 main-group ones, 59 kept their ionisation energies and adiabatic affinity within 0.05 eV (about 0.5% of an ionisation energy), and in 1 a value changed by over 0.2 eV or only one search found the ion. Of 57 with a transition metal, 54 kept their ionisation energies and adiabatic affinity within 0.05 eV (about 0.5% of an ionisation energy), and in none a value changed by over 0.2 eV or only one search found the ion.", "check_in_a_second_code": "Psi4 1.11 repeated ωB97M-V's single points for 56 small molecules drawn at random, from its own first guess and with no search for the electronic state. Of 99 adiabatic ionisation energies and affinities, 88 agree within 0.02 eV (about 0.2% of an ionisation energy, or 1% of an affinity), and 9 differ by over 0.1 eV. In 8 of those Psi4's total energies are the higher, as they would be if it stopped in a higher state. The median difference is 0.3 meV. ", "ionisation": {"vertical_ionisation_energy": {"eV": {"ωB97M-V": 7.89, "PBE0-D3(BJ)": 7.42, "r²SCAN-D4": 7.12, "B2GP-PLYP-D3(BJ)": 7.86}, "agreement": "They agree on its sign, and span 0.77 eV (10% of ωB97M-V's).", "of_which_eV": {"spin–orbit": 0.0}}, "adiabatic_ionisation_energy": {"eV": {"ωB97M-V": 7.25, "PBE0-D3(BJ)": 7.04, "r²SCAN-D4": 6.89, "B2GP-PLYP-D3(BJ)": 7.2}, "agreement": "They agree on its sign, and span 0.36 eV (5% of ωB97M-V's).", "of_which_eV": {"zero-point": 0.01, "spin–orbit": 0.01}}, "the_ion's_relaxation_from_the_neutral's_structure_in_ωB97M-V_eV": -0.66, "the_orbital_that_is_emptied_in_ωB97M-V": {"percent_on": {"N 2p": 56, "S 3p": 19, "H 1s": 15, "Hf 5d": 5}, "rms_radius_Å": 2.2, "without_that_electron_it_is_a": "doublet"}}, "attachment": {"adiabatic_electron_affinity": {"eV": {"ωB97M-V": -0.39, "PBE0-D3(BJ)": -0.31, "r²SCAN-D4": -0.25, "B2GP-PLYP-D3(BJ)": -0.43}, "agreement": "They agree on its sign, and span 0.18 eV (46% of ωB97M-V's).", "of_which_eV": {"zero-point": 0.11, "spin–orbit": -0.02}}, "anion's_vertical_detachment_energy": {"eV": {"ωB97M-V": 0.33, "PBE0-D3(BJ)": 0.41, "r²SCAN-D4": 0.47, "B2GP-PLYP-D3(BJ)": 0.29}, "agreement": "They agree on its sign, and span 0.18 eV (55% of ωB97M-V's).", "of_which_eV": {"spin–orbit": 0.0}}, "the_extra_electron's_orbital_in_the_relaxed_anion_in_ωB97M-V": {"percent_on": {"Hf 5d": 62, "Hf 6s": 12, "C 2p": 6, "beyond the free atoms' filled and partly filled shells": 9}, "rms_radius_Å": 2.2, "without_that_electron_it_is_a": "singlet"}, "notes": ["At the neutral's structure, Hf(NMe2)3(SMe)⁻ isn't bound in these calculations, so no vertical affinity is given.", "In ωB97M-V the anion lies above the neutral and a free electron, so it's at best metastable."]}, "breaking": {"a_threshold_is": "The least energy that an electron has to bring, for two parts at rest in their lowest forms. An ion can appear later than that, since no barrier or rate of breaking is calculated, and attachment happens only at the molecule's resonances, which aren't calculated either. A negative threshold means that the step gives out energy. To break a bond into neutrals or an ion pair, an electron usually has to excite the molecule first, which can take several eV more than the energy given. Only the breaks that are listed were calculated, and another, such as one within a ligand or the loss of H2 or HX, may need less.", "breaks": [{"parts": [{"species": "Hf(NMe2)2(SMe)", "name": "bis(dimethylamido)(methanethiolato)hafnium", "spins": {"Hf(NMe2)2(SMe)": "doublet", "Hf(NMe2)2(SMe)⁺": "singlet", "Hf(NMe2)2(SMe)⁻": "singlet"}, "in_ωB97M-V_eV": {"adiabatic ionisation energy": 5.57, "adiabatic electron affinity": 0.3}}, {"species": "NMe2", "name": "dimethylaminyl radical", "spins": {"NMe2": "doublet", "NMe2⁺": "singlet", "NMe2⁻": "singlet"}, "in_ωB97M-V_eV": {"adiabatic ionisation energy, to NMe2⁺ (rearranged)": 5.76, "adiabatic electron affinity": 0.47}, "notes": ["NMe2⁺ has 1 stretched or broken C–H bond (1.97 Å) and 1 new N–H contact at a bonding distance (1.02 Å).", "In the search's def2-SVP, the lowest form with the neutral's bonds is a triplet 3.2 eV higher, which may not be a minimum."]}], "thresholds": [{"bond dissociation energy at 0 K": "Hf(NMe2)3(SMe) → Hf(NMe2)2(SMe) + NMe2", "eV": {"ωB97M-V": 4.23, "PBE0-D3(BJ)": 4.05, "r²SCAN-D4": 3.94, "B2GP-PLYP-D3(BJ)": 4.3}, "agreement": "They agree on its sign, and span 0.36 eV (9% of ωB97M-V's).", "of_which_eV": {"zero-point": -0.11, "spin–orbit": 0.05}}, {"dissociative ionisation": "e⁻ + Hf(NMe2)3(SMe) → Hf(NMe2)2(SMe)⁺ + NMe2 + 2 e⁻", "eV": {"ωB97M-V": 9.81, "PBE0-D3(BJ)": 9.61, "r²SCAN-D4": 9.52, "B2GP-PLYP-D3(BJ)": 9.8}, "agreement": "They agree on its sign, and span 0.29 eV (3% of ωB97M-V's).", "of_which_eV": {"zero-point": -0.06, "spin–orbit": 0.02}, "dissociation_energy_of_Hf(NMe2)3(SMe)⁺_into_these_in_ωB97M-V_eV": 2.56}, {"dissociative ionisation": "e⁻ + Hf(NMe2)3(SMe) → Hf(NMe2)2(SMe) + NMe2⁺ (rearranged) + 2 e⁻", "eV": {"ωB97M-V": 9.99, "PBE0-D3(BJ)": 9.94, "r²SCAN-D4": 9.93, "B2GP-PLYP-D3(BJ)": 10.03}, "agreement": "They agree on its sign, and span 0.10 eV (1% of ωB97M-V's).", "of_which_eV": {"zero-point": 0.04, "spin–orbit": 0.05}, "dissociation_energy_of_Hf(NMe2)3(SMe)⁺_into_these_in_ωB97M-V_eV": 2.74}, {"dissociative attachment": "e⁻ + Hf(NMe2)3(SMe) → Hf(NMe2)2(SMe)⁻ + NMe2", "eV": {"ωB97M-V": 3.93, "PBE0-D3(BJ)": 3.85, "r²SCAN-D4": 3.79, "B2GP-PLYP-D3(BJ)": 3.97}, "agreement": "They agree on its sign, and span 0.18 eV (5% of ωB97M-V's).", "of_which_eV": {"zero-point": -0.18, "spin–orbit": 0.06}, "dissociation_energy_of_Hf(NMe2)3(SMe)⁻_into_these_in_ωB97M-V_eV": 3.55}, {"dissociative attachment": "e⁻ + Hf(NMe2)3(SMe) → Hf(NMe2)2(SMe) + NMe2⁻", "eV": {"ωB97M-V": 3.77, "PBE0-D3(BJ)": 3.65, "r²SCAN-D4": 3.54, "B2GP-PLYP-D3(BJ)": 3.84}, "agreement": "They agree on its sign, and span 0.30 eV (8% of ωB97M-V's).", "of_which_eV": {"zero-point": -0.19, "spin–orbit": 0.05}, "dissociation_energy_of_Hf(NMe2)3(SMe)⁻_into_these_in_ωB97M-V_eV": 3.38}, {"ion pair": "e⁻ + Hf(NMe2)3(SMe) → Hf(NMe2)2(SMe)⁺ + NMe2⁻ + e⁻", "eV": {"ωB97M-V": 9.34, "PBE0-D3(BJ)": 9.21, "r²SCAN-D4": 9.12, "B2GP-PLYP-D3(BJ)": 9.34}, "agreement": "They agree on its sign, and span 0.22 eV (2% of ωB97M-V's).", "of_which_eV": {"zero-point": -0.14, "spin–orbit": 0.02}}]}, {"parts": [{"species": "Hf(NMe2)3", "name": "tris(dimethylamido)hafnium", "spins": {"Hf(NMe2)3": "doublet", "Hf(NMe2)3⁺": "singlet", "Hf(NMe2)3⁻": "singlet"}, "in_ωB97M-V_eV": {"adiabatic ionisation energy": 5.23, "adiabatic electron affinity": 0.11}}, {"species": "SMe", "name": "methanethiyl radical", "spins": {"SMe": "doublet", "SMe⁺": "singlet", "SMe⁻": "singlet"}, "in_ωB97M-V_eV": {"adiabatic ionisation energy, to SMe⁺ (rearranged)": 7.86, "adiabatic electron affinity": 1.8}, "notes": ["SMe⁺ has 1 stretched or broken C–H bond (2.25 Å) and 1 new S–H contact at a bonding distance (1.35 Å).", "In the search's def2-SVP, the lowest form with the neutral's bonds is a triplet 1.2 eV higher, which may not be a minimum."]}], "thresholds": [{"bond dissociation energy at 0 K": "Hf(NMe2)3(SMe) → Hf(NMe2)3 + SMe", "eV": {"ωB97M-V": 4.14, "PBE0-D3(BJ)": 4.02, "r²SCAN-D4": 3.97, "B2GP-PLYP-D3(BJ)": 4.18}, "agreement": "They agree on its sign, and span 0.21 eV (5% of ωB97M-V's).", "of_which_eV": {"zero-point": -0.09, "spin–orbit": 0.01}}, {"dissociative ionisation": "e⁻ + Hf(NMe2)3(SMe) → Hf(NMe2)3⁺ + SMe + 2 e⁻", "eV": {"ωB97M-V": 9.37, "PBE0-D3(BJ)": 9.26, "r²SCAN-D4": 9.22, "B2GP-PLYP-D3(BJ)": 9.35}, "agreement": "They agree on its sign, and span 0.15 eV (2% of ωB97M-V's).", "of_which_eV": {"zero-point": -0.02, "spin–orbit": -0.01}, "dissociation_energy_of_Hf(NMe2)3(SMe)⁺_into_these_in_ωB97M-V_eV": 2.12}, {"dissociative ionisation": "e⁻ + Hf(NMe2)3(SMe) → Hf(NMe2)3 + SMe⁺ (rearranged) + 2 e⁻", "eV": {"ωB97M-V": 12.0, "PBE0-D3(BJ)": 12.02, "r²SCAN-D4": 11.96, "B2GP-PLYP-D3(BJ)": 12.09}, "agreement": "They agree on its sign, and span 0.13 eV (1% of ωB97M-V's).", "of_which_eV": {"zero-point": -0.11, "spin–orbit": 0.03}, "dissociation_energy_of_Hf(NMe2)3(SMe)⁺_into_these_in_ωB97M-V_eV": 4.75}, {"dissociative attachment": "e⁻ + Hf(NMe2)3(SMe) → Hf(NMe2)3⁻ + SMe", "eV": {"ωB97M-V": 4.03, "PBE0-D3(BJ)": 3.92, "r²SCAN-D4": 3.89, "B2GP-PLYP-D3(BJ)": 3.97}, "agreement": "They agree on its sign, and span 0.14 eV (3% of ωB97M-V's).", "of_which_eV": {"zero-point": -0.19, "spin–orbit": 0.04}, "dissociation_energy_of_Hf(NMe2)3(SMe)⁻_into_these_in_ωB97M-V_eV": 3.64}, {"dissociative attachment": "e⁻ + Hf(NMe2)3(SMe) → Hf(NMe2)3 + SMe⁻", "eV": {"ωB97M-V": 2.34, "PBE0-D3(BJ)": 2.33, "r²SCAN-D4": 2.27, "B2GP-PLYP-D3(BJ)": 2.46}, "agreement": "They agree on its sign, and span 0.19 eV (8% of ωB97M-V's).", "of_which_eV": {"zero-point": -0.08, "spin–orbit": 0.03}, "dissociation_energy_of_Hf(NMe2)3(SMe)⁻_into_these_in_ωB97M-V_eV": 1.96}, {"ion pair": "e⁻ + Hf(NMe2)3(SMe) → Hf(NMe2)3⁺ + SMe⁻ + e⁻", "eV": {"ωB97M-V": 7.58, "PBE0-D3(BJ)": 7.56, "r²SCAN-D4": 7.52, "B2GP-PLYP-D3(BJ)": 7.63}, "agreement": "They agree on its sign, and span 0.11 eV (1% of ωB97M-V's).", "of_which_eV": {"zero-point": -0.01, "spin–orbit": 0.0}}]}], "notes": ["In ωB97M-V the lowest dissociative ionisation here is e⁻ + Hf(NMe2)3(SMe) → Hf(NMe2)3⁺ + SMe + 2 e⁻, at 9.37 eV. It's the lowest in the other methods too.", "In ωB97M-V the lowest dissociative attachment here is e⁻ + Hf(NMe2)3(SMe) → Hf(NMe2)3 + SMe⁻, at 2.34 eV. It's the lowest in the other methods too."]}, "structures": [{"species": "Hf(NMe2)3(SMe)", "spin": "singlet", "in_ωB97X-D3(BJ)": {"parts": [{"part": "Hf", "count": 1, "Hirshfeld_charge_e": 0.64}, {"part": "NMe2", "count": 1, "distances_Å": {"Hf–N": 2.02}, "Hirshfeld_charge_e": -0.11}, {"part": "NMe2", "count": 2, "distances_Å": {"Hf–N": 2.031}, "Hirshfeld_charge_e": -0.14}, {"part": "SMe", "count": 1, "distances_Å": {"Hf–S": 2.477}, "Hirshfeld_charge_e": -0.24}], "angles_degrees": {"N–Hf–N": [108, 110, 111], "N–Hf–S": [108, 112]}, "zero_point_energy_eV": 7.751, "atoms_Å": "Hf 0.000 0.000 0.000; C -1.313 -2.193 1.301; N -0.510 -1.036 1.657; C -0.307 -0.876 3.078; H -1.444 -2.252 0.200; H -2.329 -2.148 1.736; H -0.843 -3.144 1.619; H 0.222 -1.744 3.517; H -1.267 -0.766 3.620; H 0.299 0.022 3.277; C 1.575 -2.541 -1.122; N 1.107 -1.178 -1.229; C 1.414 -0.561 -2.506; H 1.130 -3.193 -1.900; H 1.310 -2.960 -0.138; H 2.675 -2.606 -1.227; H 2.504 -0.511 -2.692; H 0.947 -1.097 -3.355; H 1.036 0.479 -2.537; C 2.438 2.060 0.086; N 1.113 1.630 0.470; C 0.417 2.578 1.321; H 2.414 3.015 -0.475; H 3.092 2.214 0.967; H 2.915 1.301 -0.554; H -0.592 2.203 1.577; H 0.276 3.558 0.825; H 0.954 2.755 2.274; C -1.397 2.035 -2.208; S -2.087 0.778 -1.083; H -1.157 1.594 -3.186; H -2.149 2.822 -2.359; H -0.492 2.506 -1.794"}}, {"species": "Hf(NMe2)3(SMe)⁺", "spin": "doublet", "⟨S²⟩_in_ωB97M-V": 0.76, "starts_relaxed": {"by the learned potential": 36, "by DFT": 3}, "in_ωB97X-D3(BJ)": {"parts": [{"part": "Hf", "count": 1, "Hirshfeld_charge_e": 0.67, "Hirshfeld_spin": -0.01}, {"part": "NMe2", "count": 1, "distances_Å": {"Hf–N": 1.997}, "Hirshfeld_charge_e": 0.0, "Hirshfeld_spin": 0.08}, {"part": "NMe2", "count": 1, "distances_Å": {"Hf–N": 2.244}, "Hirshfeld_charge_e": 0.4, "Hirshfeld_spin": 0.92}, {"part": "NMe2", "count": 1, "distances_Å": {"Hf–N": 1.995}, "Hirshfeld_charge_e": -0.02, "Hirshfeld_spin": 0.0}, {"part": "SMe", "count": 1, "distances_Å": {"Hf–S": 2.401}, "Hirshfeld_charge_e": -0.05, "Hirshfeld_spin": 0.01}], "angles_degrees": {"N–Hf–N": [100, 106, 112], "N–Hf–S": [105, 114, 116]}, "zero_point_energy_eV": 7.757, "atoms_Å": "Hf 0.000 0.000 0.000; C -0.903 -2.345 1.340; N -0.066 -1.176 1.613; C 0.414 -1.132 2.983; H -1.290 -2.322 0.302; H -1.782 -2.380 2.004; H -0.335 -3.285 1.462; H 1.051 -2.006 3.209; H -0.430 -1.137 3.694; H 0.999 -0.219 3.161; C 0.971 -2.391 -1.918; N 1.418 -1.175 -1.282; C 2.806 -0.850 -1.492; H 1.409 -2.501 -2.924; H -0.126 -2.419 -1.977; H 1.317 -3.250 -1.310; H 3.444 -1.715 -1.238; H 2.968 -0.633 -2.565; H 3.103 0.025 -0.901; C 0.568 3.135 0.062; N 0.887 1.748 0.367; C 2.078 1.598 1.196; H 0.419 3.717 0.987; H 1.378 3.614 -0.517; H -0.360 3.196 -0.525; H 2.283 0.528 1.400; H 1.968 2.099 2.174; H 2.974 2.012 0.698; C -1.169 1.141 -2.434; S -2.054 0.081 -1.241; H -1.180 0.665 -3.423; H -1.656 2.122 -2.497; H -0.105 1.327 -2.173"}}, {"species": "Hf(NMe2)3(SMe)⁻", "spin": "doublet", "⟨S²⟩_in_ωB97M-V": 0.75, "starts_relaxed": {"by the learned potential": 36, "by DFT": 3}, "in_ωB97X-D3(BJ)": {"parts": [{"part": "Hf", "count": 1, "Hirshfeld_charge_e": 0.46, "Hirshfeld_spin": 0.68}, {"part": "NMe2", "count": 1, "distances_Å": {"Hf–N": 2.086}, "Hirshfeld_charge_e": -0.31, "Hirshfeld_spin": 0.03}, {"part": "NMe2", "count": 1, "distances_Å": {"Hf–N": 2.104}, "Hirshfeld_charge_e": -0.34, "Hirshfeld_spin": 0.04}, {"part": "NMe2", "count": 1, "distances_Å": {"Hf–N": 2.099}, "Hirshfeld_charge_e": -0.38, "Hirshfeld_spin": 0.11}, {"part": "SMe", "count": 1, "distances_Å": {"Hf–S": 2.51}, "Hirshfeld_charge_e": -0.44, "Hirshfeld_spin": 0.14}], "angles_degrees": {"N–Hf–N": [99, 103, 112], "N–Hf–S": [95, 108, 138]}, "zero_point_energy_eV": 7.642, "atoms_Å": "Hf 0.000 0.000 0.000; C 2.790 0.193 -1.175; N 1.531 -0.490 -1.330; C 1.555 -1.481 -2.373; H 3.622 -0.495 -0.907; H 2.728 0.947 -0.370; H 3.099 0.731 -2.101; H 0.575 -1.980 -2.442; H 1.782 -1.037 -3.370; H 2.321 -2.269 -2.196; C 0.061 3.001 -0.962; N -0.384 2.069 0.037; C -1.200 2.691 1.048; H -0.782 3.486 -1.509; H 0.689 2.492 -1.713; H 0.672 3.830 -0.532; H -0.654 3.486 1.607; H -2.115 3.168 0.626; H -1.525 1.945 1.792; C -1.821 -0.086 -2.335; N -1.640 -0.759 -1.068; C -2.689 -1.708 -0.817; H -2.780 0.477 -2.391; H -1.010 0.644 -2.513; H -1.809 -0.791 -3.198; H -2.534 -2.186 0.162; H -2.725 -2.514 -1.586; H -3.700 -1.234 -0.811; C 1.964 1.420 2.456; S 0.930 -0.091 2.330; H 1.947 1.794 3.493; H 1.583 2.212 1.792; H 3.011 1.206 2.188"}}], "run_times": ["ωB97X-D3(BJ) relaxations of a neutral species, with its vibrations, and its single points in four functionals and with spin–orbit coupling, and its ions at that structure, its Hartree–Fock orbitals and its dipole in small fields, in PySCF, 3 runs (24 to 33 atoms): 1,671 to 3,734 s each on 16 vCPUs (AMD EPYC).", "search over the ions' shapes, conformers and spins, with the learned potential OrbMol-v2, 5 runs (5 to 33 atoms): 27 to 483 s each on 4 vCPUs (AMD EPYC).", "ωB97X-D3(BJ) relaxations of a cation, with its vibrations, and its single points in four functionals and with spin–orbit coupling, in PySCF, 3 runs (24 to 33 atoms): 1,345 to 5,642 s each on 16 vCPUs (AMD EPYC, Intel Xeon).", "ωB97X-D3(BJ) relaxations of an anion, with its vibrations, and its single points in four functionals and with spin–orbit coupling, in PySCF, 3 runs (24 to 33 atoms): 1,955 to 4,953 s each on 16 vCPUs (AMD EPYC).", "search over shapes, conformers and spins, with the learned potential OrbMol-v2 (24 atoms): 93 s on 4 vCPUs (AMD EPYC).", "ωB97X-D3(BJ) relaxations of a neutral species, with its vibrations, and its single points in four functionals and with spin–orbit coupling, and its ions at that structure, its Hartree–Fock orbitals and its dipole in small fields, in PySCF, 2 runs (5 to 9 atoms): 114 to 333 s each on 4 vCPUs (AMD EPYC).", "ωB97X-D3(BJ) relaxations of a cation, with its vibrations, and its single points in four functionals and with spin–orbit coupling, in PySCF, 2 runs (5 to 9 atoms): 112 to 185 s each on 4 vCPUs (AMD EPYC, Intel Xeon).", "ωB97X-D3(BJ) relaxations of an anion, with its vibrations, and its single points in four functionals and with spin–orbit coupling, in PySCF, 2 runs (5 to 9 atoms): 72 to 236 s each on 4 vCPUs (AMD EPYC)."]}